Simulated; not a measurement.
{"formula": "Ba2Mg12Sn7", "space_group": "P-3", "property": "surface energy and band edges", "of": {"face": "(1 0 -1 0)", "termination": "Mg, with Sn at 0.16 Å beneath it as cut"}, "method": {"name": "r²SCAN on a slab", "program": "dft"}, "notes": ["The slab is bare and stoichiometric. A learned potential (PET-OMat) chose its cut and starting positions, from which r²SCAN relaxed it, with its middle held.", "The values leave out spin–orbit coupling.", "The remaining notes are on the crystal's structure and ground state.", "With spin–orbit coupling a gap in r²SCAN is usually too narrow, so it needn't be nearer the real one than the gap without."], "caution": "Some of these results are doubtful; see the notes after them.", "structure": {"cell": {"a": 11.712, "c": 4.684}, "sites": [["Ba", "2d", "1/3", "2/3", 0.2422], ["Mg", "6g", 0.0508, 0.4279, 0.7499], ["Mg", "6g", 0.1137, 0.2581, 0.2409], ["Sn", "1a", 0, 0, 0], ["Sn", "6g", 0.1157, 0.7039, 0.7438]], "relaxed_in": "r²SCAN", "starting_structure": "a calculated one from the Alexandria database", "slab": {"atoms": 63, "thickness_A": 30.4, "surface_cell": {"a": 4.68, "b": 11.71, "gamma": 90.0}}}, "values": {"surface_energy_J_per_m2": null, "ionisation_energy_eV": null, "electron_affinity_eV": null}, "ground_state": {"method": "r²SCAN", "program": "dft", "energy_above_hull_meV_per_atom": 0, "magnetic_order": "none"}, "notes_on_the_results": {"notes": ["More than 3.5 Å below the face, neighbouring atoms move 1.3 Å against each other as the slab relaxes, so it may no longer be a piece of this crystal. So its figures are unreliable, and none is given as a value.", "The cut breaks 7.3 Ba–Sn (3.64 to 3.65 Å) and 7.3 Mg–Sn (2.93 Å) bonds per nm², besides 14.6 Ba–Mg (3.85 to 4.15 Å) and 7.3 Mg–Mg (3.43 Å) contacts, for the two new faces together.", "The remaining notes are on the crystal's structure and ground state.", "In r²SCAN, a gap as narrow as this crystal's is often half the real one, or less.", "Spin–orbit coupling takes the ground state's density of states at the Fermi level from 0.00 to 0.03 per eV per atom."], "on_the_method": {"known_error": "None applies, since it gives no value."}}, "run_times": {"this_property": ["The learned potential PET-OMat, first guess at the structure, which DFT may not use (21 atoms): 7 s on 4 vCPUs (AMD EPYC).", "The learned potential PET-OMat, screening and relaxations of candidate slabs, 4 runs: from 1.8 min (at most 128 atoms, 1 face) to 12 min (at most 128 atoms, 14 faces) on 16 vCPUs (AMD EPYC), summing to 20 min.", "r²SCAN single point, 27 runs: from 15 s (21 atoms, 72 k-points) to 9.8 min (210 atoms, 6 k-points, cell with vacuum) on 16 vCPUs, summing to 76 min.", "r²SCAN relaxation in a fixed cell, 16 runs (cell with vacuum): from 49 s (42 atoms, 10 k-points, 5 steps) to 20 min (210 atoms, 4 k-points, 13 steps) on 16 vCPUs, summing to 67 min.", "HSE06 single point with band energies, 2 runs (21 atoms, 36 k-points): 43 s (bands at 3 k-points) and 61 s (bands at 7 k-points) on 32 vCPUs (AMD EPYC).", "r²SCAN single point with band energies, 2 runs (21 atoms, bands at 1 k-point): 16 s (36 k-points) and 18 s (45 k-points) on 4 vCPUs (Intel Xeon).", "r²SCAN single point with band energies, 2 runs (cell with vacuum): 4.0 min (105 atoms, 9 k-points, bands at 6 k-points) and 22 min (210 atoms, 6 k-points, bands at 10 k-points) on 16 vCPUs (Intel Xeon).", "HSE06 single point, 4 runs (cell with vacuum): from 3.6 min (63 atoms, 4 k-points) to 8.2 min (84 atoms, 3 k-points) on 16 vCPUs (Intel Xeon), summing to 23 min.", "Together these used 58 vCPU-hours.", "These runs were for 6 cuts of its faces together."]}}